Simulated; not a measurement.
{"formula": "ZrCrIn5", "space_group": "P4/mmm", "property": "magnetocrystalline anisotropy and orbital moments", "method": {"name": "r²SCAN with spin–orbit coupling, in the projected form, by second variation, summed by tetrahedra", "program": "dft", "known_error": "On 20 ferromagnetic metals in our tests, given their measured structures and orders, it had the measured easy direction for 16 and the anisotropy constant within a factor of two for 10, but another order can reverse its sign. r²SCAN has no unique form for spins that can tilt. On 60 random magnets with small cells, in the DFT code but with smearing, older PAW data and coarser k-meshes, the spin–orbit part in its multicollinear form, which we trust less, differed from the projected form's by a median of 21%, and had the other sign for 6. In the projected form, second variation came within 10% of self-consistent runs for 56 of the 58 of those that had both."}, "notes": ["The anisotropy is for 0 K, and includes the dipolar energy. We haven't tested the orbital moments against measurements.", "An element's sites are numbered as they come in the structure.", "The remaining notes are on the crystal's structure and ground state.", "r²SCAN puts the magnetic metals Cr, Fe and Co too low in energy beside many of their compounds, so one that has been made can seem unstable, most of all where that element is among its competing phases.", "r²SCAN can give a metal moments that are too large, or that the real one lacks, and can choose the wrong order."], "structure": {"cell": {"a": 4.51, "c": 7.716}, "sites": [["Zr", "1a", 0, 0, 0], ["Cr", "1b", 0, 0, 0.5], ["In", "1c", 0.5, 0.5, 0], ["In", "4i", 0, 0.5, 0.2903]], "relaxed_in": "r²SCAN", "starting_structure": "a guess, made by putting other elements into a known structure and scaling its cell"}, "values": {"anisotropy_constant_MJ_per_m3": 0.24, "anisotropy_energy_meV_per_magnetic_atom": 0.24, "easy_axis": "c", "direction_is_clear_of_the_k_point_error": true, "orbital_moments_μB": {"spins along c": {"Cr": -0.032, "In2": -0.003}, "spins along a": {"Cr": -0.017, "In2": -0.002}}}, "ground_state": {"method": "r²SCAN", "program": "dft", "energy_above_hull_meV_per_atom": 77, "magnetic_order": "antiferromagnetic"}, "notes_on_the_results": {"notes": ["In the calculated order, spins are parallel out to 6.38 Å, and opposed in all of the Cr–Cr pairs at 7.72 Å and in all at 8.94 Å. The real crystal's pattern can be another.", "Spin–orbit coupling is added to the collinear state by second variation. In r²SCAN the spin moments within atomic spheres are Cr ±3.41, In2 ±0.03 μB.", "The easy axis is c. Spins at right angles to it, along a, cost 0.238 meV per magnetic atom more, so K = 0.243 MJ/m³, to within about 0.038 from the k-points and how they are summed.", "In meV per magnetic atom, the energy along a less that along c is made of +0.211 from spin–orbit coupling in second variation with smearing, +0.074 from removing the smearing and −0.048 from the dipolar fields between the atoms (without a sample's shape). Half the change in each element's spin–orbit energy is Zr −0.069, Cr +0.127, In +0.120. That splits what two elements cause together equally between them, and would add up to the first part if second order were exact.", "Orbital moments are means over a site's atoms, projected on orthogonalised (Löwdin) atomic orbitals, in second variation, and positive where parallel to the atom's spin.", "The dipolar part is summed over the spin density of the run without spin–orbit coupling. It leaves out each atom's field on itself, taking an atom to be all the points that lie nearest to it. With touching spheres as the atoms, it would be −0.050 meV per magnetic atom, in place of −0.048.", "In its projected form, r²SCAN sees the spin density only along the direction that is being tested, so a tilt of the spins away from that direction has no exchange field.", "The finest k-mesh has 3,456 points. The directions' energies are summed on it by tetrahedra, which have no smearing but converge more slowly with the k-mesh. The density, the spin and orbital moments and the elements' shares have a Gaussian smearing of 0.1 eV. The PAW data and the cutoff, of 528 eV, are the defaults of the DFT code."]}, "run_times": {"this_property": ["r²SCAN single point (14 atoms, 128 k-points, spin-polarised): 42 s on 4 vCPUs (Intel Xeon).", "NumPy and SciPy, dipolar sum over the spin density: 15 s on 4 vCPUs (Intel Xeon).", "r²SCAN single point with force-theorem magnetic anisotropy, continued from the converged state, 3 runs (14 atoms, 128 k-points, spin-polarised): from 3.1 min to 10 min (3,456-point k-mesh for the non-self-consistent bands) on 4 vCPUs (Intel Xeon), summing to 18 min.", "Together these used 78 vCPU-minutes."]}}